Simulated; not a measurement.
{"formula": "Zr6RuSb2", "space_group": "P-62m", "property": "electron–phonon coupling and superconductivity", "method": {"name": "Harmonic phonons and their coupling to the electrons by linear response in r²SCAN, without spin–orbit coupling, and then the isotropic Eliashberg equations, with an assumed μ* of 0.13, the conventional value (arXiv:cond-mat/9604124), which we take at the phonons' root mean square energy", "program": "dft", "known_error": "In our tests on 39 superconductors it gave 0.3 to 5.5 times the measured transition temperature, and typically 1.3 times, on 20 its λ was typically 1.5 times the value inferred from experiment, and a few metals that hardly superconduct, or don't, got transitions of up to 12 K."}, "notes": ["The mesh of phonons stands for a supercell 15 Å wide. The electrons' smearing of 0.4 eV, with which the phonons were calculated, can hide a weak charge-density wave. For the sums over the Fermi surface, the phonons and their coupling were interpolated onto a much denser mesh.", "Our own script gets the gap at 0 K, which is Δ and not 2Δ, from the isotropic transition by Mitrović's fit, the coherence length from that gap, and the penetration depth from λ and the plasma energy, as means over directions for a crystal without defects."], "structure": {"cell": {"a": 7.874, "c": 3.649}, "sites": [["Zr", "3f", 0.4045, 0, 0], ["Zr", "3g", 0.7533, 0, 0.5], ["Ru", "1a", 0, 0, 0], ["Sb", "2d", "1/3", "2/3", 0.5]], "relaxed_in": "r²SCAN", "starting_structure": "a calculated one, made by putting other elements into a structure from the Materials Project or the Crystallography Open Database and relaxing it with the learned potential PET-OMat"}, "values": {"electron_phonon_coupling_lambda": 0.95, "lambda_by_the_element_that_moves": {"Zr": 0.57, "Ru": 0.24, "Sb": 0.14}, "three_lowest_branches_share_of_lambda_percent": 44, "most_strongly_coupled_share_of_the_zone_that_gives_half_of_lambda_percent": 35, "superconducting_temperature_K": 7.0, "superconducting_temperature_at_other_mu_star_K": {"0.10": 8.5, "0.16": 5.6}, "superconducting_temperature_anisotropic_K": 7.3, "superconducting_temperature_by_mcmillans_formula_K": 7.2, "superconducting_temperature_by_allen_and_dynes_formula_K": 7.6, "superconducting_gap_meV": 1.1, "gap_spread_percent": 42, "london_penetration_depth_nm": 92, "coherence_length_nm": 27, "sommerfeld_coefficient_with_phonon_enhancement_mJ_per_K2_per_mol_of_formula_units": 38, "states_of_both_spins_at_fermi_level_per_eV_per_atom": 0.92, "plasma_energy_eV": 3.0, "root_mean_square_fermi_speed_1e6_m_per_s": 0.28, "coupling_weighted_logarithmic_mean_phonon_energy_meV": 12, "coupling_weighted_root_mean_square_phonon_energy_meV": 14, "lambda_times_mean_square_phonon_energy_meV2": 180, "phonon_energy_below_which_half_of_lambda_lies_meV": 11, "highest_phonon_energy_meV": 28}, "ground_state": {"method": "r²SCAN", "program": "dft", "energy_above_hull_meV_per_atom": 7, "magnetic_order": "none"}, "notes_on_the_results": {"notes": ["The anisotropic transition temperature is from equations that let the gap vary over the Fermi surface, and follow the density of states away from the Fermi level. At a quarter of that temperature, the middle 90% of the states at the Fermi level have gaps of 0.90 to 1.40 meV, a spread of 42% of their mean.", "With an eighth of the points on the mesh for the Fermi surface, λ comes out within 1%, and the transition within 0.1 K. The full mesh's density of states is within 3% of the converged one. The phonons' own mesh wasn't refined."]}, "run_times": {"this_property": ["r²SCAN single point, 2 runs (9 atoms): 12 s (63 k-points) and 29 s (686 k-points) on 4 vCPUs (Intel Xeon).", "r²SCAN relaxation (9 atoms, 250 k-points, 2 steps): 43 s on 4 vCPUs (Intel Xeon).", "r²SCAN DFPT electron–phonon coupling with its ground state, Boltzmann resistivity and Eliashberg equations (9 atoms, 128 k-points, 16-point q-mesh, 3,456-point fine k- and q-mesh): 9.2 min on 60 vCPUs (Intel Xeon).", "Together these used 9.3 vCPU-hours."]}}